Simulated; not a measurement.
{"formula": "CoRh5S8", "space_group": "F-43m", "property": "refractive index and optical absorption", "method": {"name": "r²SCAN by independent particles, moved to HSE06's gap, without excitons, local fields, phonons or spin–orbit coupling", "program": "dft", "known_error": "We have no test on magnets, and in our tests on 54 other crystals with direct gaps over 1.2 eV, it missed the refractive index measured below the gap by 3% on average."}, "notes": ["HSE06 can open a false gap in a magnetic chalcogenide, pnictide or intermetallic compound of V, Cr, Fe, Co or Ni that is really a metal, or make a real gap far too wide: in one of our tests three times the measured one.", "The onsets share the error of HSE06's gap. In our tests on 44 magnetic insulators of 3d metals, HSE06 missed the measured gap, mostly an edge of absorption, by 0.7 eV on average, and was usually too wide.", "The remaining notes are on the crystal's structure and ground state.", "r²SCAN's large moments can open a gap in a chalcogenide or pnictide of Fe, Co or Ni that is really a metal, as FeSe is, though a real gap may also be over twice as wide.", "r²SCAN can choose the wrong magnetic order, or give one to a crystal that really has none."], "caution": "Some of these results are doubtful; see the notes after them.", "values": {"refractive_index_at_long_wavelengths": 5.19, "electronic_permittivity": 27.0, "refractive_index_at_589_nm": 1.85, "abbe_number": null, "onset_of_direct_absorption_at_1_per_μm_eV": 1.08, "onset_above_band_gap_eV": 0.29, "onset_of_direct_absorption_at_10_per_μm_eV": 1.15, "direct_absorption_at_589_nm_per_μm": 61, "efficiency_of_an_ideal_solar_cell_0.5_μm_thick_by_direct_absorption_percent": 20.7}, "structure": {"cell": {"a": 9.83}, "sites": [["Co", "4a", 0, 0, 0], ["Rh", "4c", 0.25, 0.25, 0.25], ["Rh", "16e", 0.625, 0.625, 0.625], ["S", "16e", 0.3854, 0.3854, 0.3854], ["S", "16e", 0.8671, 0.8671, 0.8671]], "relaxed_in": "r²SCAN", "starting_structure": "a calculated one from the Alexandria database"}, "ground_state": {"method": "r²SCAN", "program": "dft", "energy_above_hull_meV_per_atom": 48, "magnetic_order": "ferrimagnetic"}, "notes_on_the_results": {"notes": ["Every transition is moved up by 0.71 eV, which makes the least direct gap 1.08 eV, as in HSE06. The band gap in HSE06 is 0.79 eV, and without a phonon or the flip of a spin nothing is absorbed between the two.", "The transition across r²SCAN's least direct gap, at W, is weak: its Kane energy 2|p|²/m is 0.22 eV, as a mean over polarisations. That is summed over the 2 transitions within about 0.03 eV of the lowest. The first transition at that point whose mean Kane energy is 1 eV or more lies 0.18 eV higher. But absorption is strong just above that gap, so the transition across the least direct gap doesn't describe the edge.", "Up to 8 eV, the mean ε₂, smoothed by 0.1 eV, has peaks of 61 at 1.3 eV, 13 at 3.1 eV and 6.0 at 6.9 eV.", "Light of 589 nm lies above the direct gap, so the index there is the real part of a complex one, which we haven't tested and which can change fast with the wavelength. The index rises by 0.0512 from 656 to 486 nm, for an Abbe number of 17.0, which doesn't count, since the crystal absorbs at or near those wavelengths.", "Sunlight (AM1.5G) offers 54.8 mA/cm² above the band gap of 0.79 eV, of which a film 500 nm thick on a mirror, with no reflection at its front, absorbs 44.4 by direct transitions. With only the radiative loss of a perfect absorber with that gap, a film's efficiency would be 20.7%. That is as uncertain as the absorption near the edge.", "The shift exceeds the gap that it corrects, so the strength of the absorption near the edge is uncertain. Where that absorption is strong, the index is uncertain too, even at long wavelengths. In a magnet one shift for all transitions is crude, and those within an ion's own shell, which colour many such crystals, are missing.", "The remaining notes are on the crystal's structure and ground state.", "The ground state leaves out spin–orbit coupling, which is strong on Rh, and can change or remove the moments, and with them the order and any gap."]}, "run_times": {"this_property": ["HSE06 single point with band energies, 2 runs (14 atoms, 3×3×3 k-mesh, bands at 4 k-points, spin-polarised): 32 to 33 s each on 16 vCPUs (AMD EPYC).", "PBEsol+U single point, 4 runs (14 atoms, 16 k-points, spin-polarised): 9 to 18 s each on 4 vCPUs (Intel Xeon), summing to 53 s.", "PBEsol+U search for the lowest filling of the orbitals (14 atoms, 16 k-points, spin-polarised, light settings): 19 s on 4 vCPUs (Intel Xeon).", "r²SCAN single point with independent-particle optics (14 atoms, 6×6×6 k-mesh, 154 bands, k·p interpolation between the k-points, spin-polarised): 3.7 min on 4 vCPUs (Intel Xeon).", "r²SCAN single point with independent-particle optics (14 atoms, 6×6×6 k-mesh, 1 k-point for the optics, 47 empty bands, spin-polarised): 2.0 min on 4 vCPUs (Intel Xeon).", "Together these used 45 vCPU-minutes."]}}